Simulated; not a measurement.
{"formula": "NaCaFeAmO6", "space_group": "F-43m", "property": "phonon spectrum", "method": {"name": "harmonic phonons by finite displacements in r²SCAN+U", "program": "Our DFT code for the forces and phonopy 4.13 for the interpolation, with our own scripts for the force constants and sums", "known_error": "In our tests of r²SCAN, 11 of 136 crystals with a measured structure had an imaginary mode, and in 7 crystals whose lowest mode was at 20i to 73i cm⁻¹, VASP's lay within 9 cm⁻¹ of it."}, "notes": ["The force constants are from frozen waves at 4 distinct wavevectors, on a superlattice that is at least 11 Å across.", "Its magnetic state has less symmetry than its space group, as has any distortion that comes with it, which can split modes, and where it makes two kinds of one named point, the softer is listed.", "The zone's boundary is listed only where a wave doubles the cell.", "The dispersion's lines are in the reciprocal axes of the conventional cell, and run from Γ up to the wave that doubles the primitive cell. A point with * is interpolated, which is least sure for the lowest branches, and can make a real mode imaginary. The moments make some equivalent directions unlike. Each line is only one of those, and its indices don't say which. Without the LO–TO splitting, its longitudinal modes may be too low at ζ = 0, and any interpolated point is less sure.", "A negative frequency is an imaginary one.", "The vibrations are calculated without spin–orbit coupling, which can shift them with such heavy atoms.", "We haven't tested the vibrations of any compound of Np, Pu, Am or Cm against measurement.", "The remaining notes are on the crystal's structure and ground state.", "Nearly all the compounds of Am from which the hull is built are copies of like elements' compounds, so a missing competing phase is likelier than usual.", "A partly filled 5f shell has several states in r²SCAN, and a calculation can end in one that is up to 0.1 eV per atom above the lowest, with another gap and another ranking of the magnetic orders. In our tests against measurement, r²SCAN bound trivalent americium too weakly, by about 0.8 eV for each Am atom, and tetravalent by 0.4. So it can make americium divalent where it really isn't.", "The ground state's moments on americium are the spins alone, without the orbital moments that spin–orbit coupling brings. In trivalent americium, the usual kind, the orbital moment cancels the spin, so americium may really have no moment.", "r²SCAN puts the filled 5f levels of americium too high and the empty ones too low, so the real gap may be much wider than r²SCAN's, as it was by 1.5 to 2 eV in our tests of three dioxides.", "The ground state's two gaps alone don't show whether spin–orbit coupling has inverted the bands.", "With spin–orbit coupling a gap in r²SCAN+U is usually too narrow, unless the bands are inverted, so it needn't be nearer the real one than the gap without.", "r²SCAN+U can choose the wrong magnetic order, or give one to a crystal that really has none."], "caution": "Some of these results are doubtful; see the notes after them.", "structure": {"cell": {"a": 8}, "sites": [["Na", "4a", 0, 0, 0], ["Ca", "4b", 0.5, 0.5, 0.5], ["Fe", "4c", 0.25, 0.25, 0.25], ["Am", "4d", 0.75, 0.75, 0.75], ["O", "24g", 0.0061, 0.25, 0.25]], "relaxed_in": "r²SCAN+U (U = 2.5 eV on Fe)", "starting_structure": "a guess, made by putting other elements into another crystal's structure, with its cell estimated from like compounds, by learned potentials and a fit to DFT's volumes"}, "values": {"has_imaginary_modes": true, "most_imaginary_frequency_cm-1": -195, "most_imaginary_at": "Γ", "highest_frequency_cm-1": 723, "optical_frequencies_at_gamma_cm-1": [-195, -195, -191, -96, -96, -85, 84, 84, 90, 186, 186, 189, 254, 269, 269, 288, 288, 306, 361, 361, 367, 419, 446, 587, 610, 610, 699], "frequencies_at_zone_boundary_cm-1": {"X": [-187, -89, -79, 62, 64, 68, 84, 85, 133, 142, 186, 187, 205, 212, 217, 224, 228, 231, 243, 252, 327, 339, 345, 367, 448, 580, 606, 607, 612, 672], "L": [-128, -108, -103, -82, -68, 60, 67, 76, 81, 87, 100, 131, 165, 201, 221, 247, 255, 266, 290, 311, 314, 317, 342, 373, 512, 525, 537, 559, 678, 717]}, "dispersion_cm-1": {"(ζ, 0, 0)": {"ζ = 0": [-195, -195, -191, -96, -96, -85, 0, 0, 0, 84, 84, 90, 186, 186, 189, 254, 269, 269, 288, 288, 306, 361, 361, 367, 419, 446, 587, 610, 610, 699], "ζ = 1/2*": [-189, -143, -143, -71, -71, 55, 55, 58, 91, 91, 105, 126, 198, 203, 203, 232, 261, 261, 279, 279, 322, 345, 345, 369, 423, 491, 607, 607, 618, 695], "ζ = 1": [-186, -111, -111, 63, 63, 72, 82, 82, 129, 146, 196, 196, 206, 212, 212, 217, 234, 234, 254, 254, 319, 319, 367, 371, 426, 574, 605, 605, 633, 666]}, "(ζ, ζ, 0)": {"ζ = 0": [-195, -195, -191, -96, -96, -85, 0, 0, 0, 84, 84, 90, 186, 186, 189, 254, 269, 269, 288, 288, 306, 361, 361, 367, 419, 446, 587, 610, 610, 699], "ζ = 1/2*": [-139, -117, -102, -86, -59, 63, 76, 82, 88, 102, 104, 140, 159, 205, 224, 242, 256, 266, 276, 290, 322, 327, 342, 367, 478, 517, 542, 610, 658, 703], "ζ = 1": [-187, -89, -79, 62, 64, 68, 84, 85, 133, 142, 186, 187, 205, 212, 217, 224, 228, 231, 243, 252, 327, 339, 345, 367, 448, 580, 606, 607, 612, 672]}, "(ζ, ζ, ζ)": {"ζ = 0": [-195, -195, -191, -96, -96, -85, 0, 0, 0, 84, 84, 90, 186, 186, 189, 254, 269, 269, 288, 288, 306, 361, 361, 367, 419, 446, 587, 610, 610, 699], "ζ = 1/4*": [-169, -160, -157, -93, -89, 19, 59, 61, 84, 86, 96, 113, 167, 201, 212, 255, 259, 271, 274, 290, 305, 347, 354, 372, 456, 474, 577, 595, 637, 713], "ζ = 1/2": [-128, -108, -103, -82, -68, 60, 67, 76, 81, 87, 100, 131, 165, 201, 221, 247, 255, 266, 290, 311, 314, 317, 342, 373, 512, 525, 537, 559, 678, 717]}}, "density_of_states": {"bin_width_cm-1": 40, "percent_of_modes": [1, 7, 12, 5, 4, 7, 11, 7, 6, 4, 0, 2, 3, 3, 4, 2, 3, 3, 0], "percent_imaginary": 14.4}, "mean_frequency_cm-1": null, "zero_point_energy_meV_per_atom": null, "vibrational_entropy_J_per_K_mol_atoms": null, "isochoric_heat_capacity_J_per_K_mol_atoms": null}, "ground_state": {"method": "r²SCAN+U", "program": "our DFT code", "energy_above_hull_meV_per_atom": 136, "magnetic_order": "ferromagnetic"}, "notes_on_the_results": {"notes": ["No Born charges could be had, so the LO–TO splitting is left out near Γ, and the top of each band of modes may be too low. So may the highest frequency, and any gap between the bands may be too wide or not be real.", "There are imaginary modes at 4 of the 4 wavevectors that were calculated. The lowest calculated mode is 195i cm⁻¹ at Γ. It has 99% of its kinetic energy on O. O moves furthest. So the crystal would distort at 0 K, unless zero-point motion prevents it. Heat can make such a structure stable, which harmonic phonons can't show.", "The sums over the modes don't count as values, since they need every mode to be real. With every imaginary mode, which is 14.4% of all, taken as a real one of the same size, the sums over the zone give a mean frequency of 265 cm⁻¹, a zero-point energy of 49.3 meV per atom, and at 298 K an entropy of 27.8 and a heat capacity of 21.1 J/(K·mol of atoms). The lowest gap in the spectrum runs from 381 to 419 cm⁻¹.", "The forces are those of its calculated ferromagnetic order at 0 K.", "The remaining notes are on the crystal's structure and ground state.", "A distortion to a lower symmetry strains the crystal by up to 0.7% and shifts atoms by up to 0.04 Å, which is averaged out in the structure that is given."]}, "run_times": {"this_property": ["Our DFT code, r²SCAN+U single point (10 atoms, 8×8×8 k-mesh, spin-polarised): 2.1 min on 4 vCPUs (Intel Xeon).", "Our DFT code, r²SCAN+U single point, 46 runs (spin-polarised): from 94 s (10 atoms, 8×8×8 k-mesh) to 9.8 min (20 atoms, 256 k-points) on 16 vCPUs, summing to 3.9 h.", "Our DFT code, PBEsol+U single point, 10 runs (10 atoms, spin-polarised): from 12 s (75 k-points, light settings) to 73 s (8×8×8 k-mesh) on 4 vCPUs (Intel Xeon), summing to 3.9 min.", "Our DFT code, PBEsol+U search for the lowest filling of the orbitals, 2 runs (10 atoms, 3×3×3 k-mesh, spin-polarised, light settings): 8 s to 3.6 min each on 4 vCPUs (Intel Xeon).", "Our DFT code, PBEsol+U relaxation, 2 runs (10 atoms, spin-polarised, 8 steps): 2.6 min (5×5×5 k-mesh) and 3.8 min (6×6×6 k-mesh) on 4 vCPUs (Intel Xeon).", "Our DFT code, PBEsol+U relaxation, 2 runs (10 atoms, spin-polarised): 53 s (9×9×9 k-mesh, 2 steps) and 84 s (8×8×8 k-mesh, 5 steps) on 16 vCPUs (Intel Xeon).", "Our DFT code, PBEsol+U single point with band energies (10 atoms, 9×9×9 k-mesh, bands at 108 k-points, spin-polarised): 41 s on 16 vCPUs (Intel Xeon).", "Our DFT code, PBEsol+U single point with band energies (10 atoms, 9×9×9 k-mesh, bands at 12 k-points, spin-polarised): 86 s on 4 vCPUs (Intel Xeon).", "phonopy, phonon spectrum and thermal properties from given force constants (10 atoms): 2 s on 4 vCPUs (AMD EPYC).", "phonopy, phonon density of states from given force constants (10 atoms): 1 s on 4 vCPUs (AMD EPYC).", "phonopy, phonon dispersion from given force constants (10 atoms): 2 s on 4 vCPUs (AMD EPYC).", "Together these used 65 vCPU-hours."]}}